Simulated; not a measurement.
{"material": "amorphous GaLaO₃ on monolayer WSe₂", "family": "amorphous insulators on monolayer channels", "design": {"channel": "WSe2", "host": "Ga", "guest": "La", "share": 0.5, "nitrogen": 0}, "what": "one periodic stack of amorphous GaLaO₃ and monolayer WSe₂, with two interfaces", "formula": "Ga25La25W12H8O79Se24", "method": "A stack is periodic, with one perfect trigonal prismatic sheet of 12 formula units between the two faces of a film of the insulator. The film was melted and quenched alone by the learned potential PET-MAD, with every mass set to 25 u, and four hydrogens on each face, which extra anions balance (two H₂O in an oxide). Restraints kept it within 21 Å, the anions apart, and each hydrogen on an anion near its face. That potential, with D3's dispersion, laid the sheet on the film and set the stack's height. Then r²SCAN+rVV10 relaxed its atoms for up to about eight steps at Γ, and r²SCAN at one other k-point lined up the sheet and the film's middle by the potentials at their atoms. The insulator's edges are medians over 6 cells of the glass alone, which PET-MAD quenched and r²SCAN relaxed. They are from PBE0 with 1/ε∞ of exact exchange, in one snapshot of PET-MAD's zero-point and 300 K vibrations. The sheet is cut from the 2H crystal, as r²SCAN+rVV10 relaxes that. Its edges are the free sheet's in HSE06, each moved as spin–orbit coupling moves r²SCAN's. The code is our DFT code, but for the crystal, the spin–orbit shifts and the glass's ε∞, which are VASP's.", "check_against_measurements": {"summary": "This method failed its check, against 20 barriers for holes by photoemission on MoS₂ and WS₂ of one or more layers. A change of insulator was 1.31 eV off (root mean square), where 0.5 was allowed and predicting no change gives 1.28. The values were 1.0 eV off, and the worst, one each of TiO₂ and ZnO, 2.5 eV. Three changes of channel on silica were 0.95 eV off, against 0.57. Six conduction edges by internal photoemission were from 0.4 eV too low to 1.4 eV too high. These figures are from before hydrogen was tethered to the anions in the melt. The channel's gap, which the barrier for electrons subtracts, is unchecked, as are the density, the permittivity and the bonds.", "properties": {}}, "caveats": ["The barriers rest on the dipoles of the film's faces, which the potential and the assumed amount of hydrogen set, and the standard errors leave that out. The potential feels no long-range field, and nothing keeps a film unpolarised. So a stack's barriers are for the film's middle, between faces whose own can differ by 2 eV. An insulator that is grown on a sheet may meet it quite differently, and its screening of the sheet's gap isn't included.", "A stack has a gap if r²SCAN gives it over 0.3 eV at its one k-point. The others are averaged in, and the mean is unsound if they are the majority.", "By our own rule, a cell is partly crystallised if its cations' strongest Bragg peak is over half a perfect crystal's. Glassy ones have 0.15 to 0.4 of it, and some lie between.", "The hybrid's gaps of these glasses can miss those of real films by about 2 eV either way. Silica's is 9.9 eV against a measured 8.9 (Afanas'ev and Stesmans, 2000).", "The quick quench leaves defects in some films, such as molecules of water, or silicon with under four anions."], "this_stack": {"electron_barrier_ev": 2.013, "hole_barrier_ev": 1.501, "r2scan_gap_at_one_k_point_ev": 2.174}, "mean_of_all_stacks": {"electron_barrier_ev": 1.962, "hole_barrier_ev": 1.552, "percent_with_a_gap": 100.0}, "partly_crystallised": false, "strongest_bragg_peak_of_the_cations": 0.221, "closest_pair_across_without_hydrogen": {"atoms": "Se–O", "angstrom": 2.94}, "hydrogens_on_no_anion": 0, "oxygens_with_two_or_more_hydrogens": 0, "quench_ps": 15.0, "structure_from_learned_potential": {"lattice_angstrom": [[11.424, 0.0, 0.0], [-5.712, 9.894, 0.0], [0.0, 0.0, 25.894]], "sites_fractional": [["W", 0.1303, 0.6401, 0.0526], ["Se", 0.7964, 0.3067, 0.9879], ["Se", 0.7955, 0.3056, 0.1153], ["W", 0.2979, 0.9724, 0.0529], ["Se", 0.9639, 0.6405, 0.9883], ["Se", 0.9623, 0.6389, 0.117], ["W", 0.129, 0.1428, 0.0527], ["Se", 0.7961, 0.8066, 0.9878], ["Se", 0.7924, 0.8061, 0.1149], ["W", 0.2959, 0.4739, 0.0521], ["Se", 0.964, 0.1409, 0.9875], ["Se", 0.9613, 0.1399, 0.1164], ["W", 0.4628, 0.807, 0.0518], ["Se", 0.13, 0.4742, 0.9877], ["Se", 0.1292, 0.4728, 0.1167], ["W", 0.463, 0.3074, 0.0519], ["Se", 0.1279, 0.972, 0.9918], ["Se", 0.1282, 0.9732, 0.1162], ["W", 0.6275, 0.6386, 0.0513], ["Se", 0.2957, 0.3069, 0.9881], ["Se", 0.297, 0.3079, 0.1165], ["W", 0.7955, 0.9749, 0.0513], ["Se", 0.4615, 0.6398, 0.9873], ["Se", 0.463, 0.6406, 0.1161], ["W", 0.6291, 0.1389, 0.0516], ["Se", 0.2954, 0.8066, 0.988], ["Se", 0.2972, 0.8065, 0.117], ["W", 0.7957, 0.4737, 0.0519], ["Se", 0.4623, 0.1394, 0.988], ["Se", 0.4641, 0.1411, 0.1163], ["W", 0.96, 0.8036, 0.0532], ["Se", 0.6291, 0.4726, 0.9873], ["Se", 0.6293, 0.4738, 0.116], ["W", 0.9637, 0.3069, 0.0518], ["Se", 0.6287, 0.9733, 0.9869], ["Se", 0.6295, 0.9735, 0.116], ["Ga", 0.1786, 0.5627, 0.6457], ["O", 0.3855, 0.7337, 0.4155], ["Ga", 0.5791, 0.1231, 0.5973], ["O", 0.3836, 0.0285, 0.4388], ["La", 0.7718, 0.4637, 0.8048], ["La", 0.2181, 0.8033, 0.392], ["La", 0.9873, 0.3119, 0.7805], ["Ga", 0.6858, 0.7704, 0.5195], ["O", 0.769, 0.1305, 0.2592], ["O", 0.1038, 0.5212, 0.7101], ["O", 0.9036, 0.6068, 0.7333], ["O", 0.0994, 0.5089, 0.3871], ["Ga", 0.911, 0.0988, 0.677], ["O", 0.6748, 0.1304, 0.4373], ["O", 0.2926, 0.4452, 0.4265], ["O", 0.9752, 0.2697, 0.6512], ["O", 0.5619, 0.6073, 0.3959], ["O", 0.2949, 0.1352, 0.625], ["O", 0.276, 0.89, 0.5719], ["Ga", 0.0875, 0.0396, 0.3642], ["O", 0.0394, 0.5417, 0.6038], ["O", 0.4495, 0.3431, 0.4761], ["Ga", 0.4252, 0.182, 0.677], ["O", 0.0537, 0.1554, 0.3241], ["O", 0.9058, 0.1758, 0.4761], ["O", 0.3776, 0.3034, 0.7098], ["O", 0.9502, 0.9571, 0.8157], ["O", 0.3326, 0.8154, 0.861], ["O", 0.2609, 0.2022, 0.3907], ["La", 0.5979, 0.5249, 0.6788], ["O", 0.4057, 0.4145, 0.3037], ["O", 0.0294, 0.8752, 0.5842], ["O", 0.1997, 0.0639, 0.5043], ["La", 0.0304, 0.8792, 0.8751], ["O", 0.3691, 0.786, 0.7546], ["O", 0.972, 0.6515, 0.8492], ["O", 0.707, 0.5665, 0.3197], ["La", 0.8582, 0.4325, 0.6688], ["Ga", 0.6418, 0.8849, 0.6203], ["La", 0.6168, 0.1029, 0.7394], ["O", 0.8919, 0.4404, 0.2319], ["La", 0.3949, 0.0329, 0.8503], ["La", 0.0405, 0.6818, 0.5383], ["O", 0.6088, 0.3081, 0.6797], ["La", 0.2152, 0.2887, 0.6489], ["O", 0.4164, 0.5701, 0.7001], ["O", 0.2489, 0.033, 0.2351], ["La", 0.1375, 0.7057, 0.7687], ["O", 0.1746, 0.9127, 0.8104], ["O", 0.809, 0.3237, 0.7496], ["La", 0.3817, 0.1917, 0.3001], ["Ga", 0.3913, 0.1981, 0.432], ["O", 0.5819, 0.2379, 0.8156], ["La", 0.0422, 0.8384, 0.2697], ["La", 0.8039, 0.6969, 0.4003], ["O", 0.2493, 0.4835, 0.6025], ["La", 0.208, 0.3802, 0.3413], ["La", 0.1597, 0.0823, 0.7603], ["O", 0.4722, 0.439, 0.5966], ["O", 0.2214, 0.7129, 0.4843], ["O", 0.5668, 0.7438, 0.3101], ["Ga", 0.4217, 0.5584, 0.574], ["O", 0.6603, 0.6124, 0.4921], ["Ga", 0.4692, 0.2821, 0.777], ["O", 0.5843, 0.9725, 0.5777], ["O", 0.0388, 0.0451, 0.6816], ["Ga", 0.6908, 0.4034, 0.344], ["Ga", 0.5313, 0.8102, 0.3703], ["O", 0.0997, 0.4284, 0.492], ["O", 0.3248, 0.2568, 0.8181], ["La", 0.1448, 0.2424, 0.4756], ["Ga", 0.5367, 0.0821, 0.3928], ["O", 0.466, 0.0416, 0.6554], ["O", 0.1133, 0.4704, 0.2791], ["Ga", 0.032, 0.9284, 0.4792], ["O", 0.9, 0.3787, 0.8569], ["O", 0.1661, 0.841, 0.6899], ["O", 0.7177, 0.926, 0.3874], ["O", 0.8838, 0.889, 0.2329], ["Ga", 0.4512, 0.7999, 0.8202], ["O", 0.7873, 0.5716, 0.6198], ["La", 0.441, 0.8975, 0.5035], ["Ga", 0.4765, 0.5147, 0.4549], ["O", 0.1821, 0.5213, 0.8169], ["Ga", 0.7682, 0.2832, 0.2663], ["Ga", 0.0173, 0.5154, 0.3252], ["O", 0.0756, 0.1782, 0.5665], ["O", 0.9327, 0.8717, 0.3369], ["O", 0.8284, 0.9799, 0.6196], ["O", 0.7485, 0.7479, 0.7083], ["O", 0.5993, 0.8854, 0.6882], ["O", 0.4075, 0.5928, 0.5054], ["O", 0.6367, 0.8815, 0.4876], ["O", 0.5804, 0.471, 0.7735], ["Ga", 0.9688, 0.9957, 0.5765], ["O", 0.4816, 0.1514, 0.5463], ["Ga", 0.5513, 0.5778, 0.323], ["O", 0.7679, 0.4803, 0.4083], ["La", 0.9527, 0.3117, 0.5618], ["O", 0.2033, 0.9763, 0.3379], ["O", 0.0093, 0.0258, 0.4284], ["La", 0.3588, 0.4705, 0.784], ["Ga", 0.4327, 0.7357, 0.7001], ["Ga", 0.2942, 0.0625, 0.5618], ["O", 0.3931, 0.103, 0.7464], ["O", 0.5272, 0.2392, 0.3779], ["O", 0.8425, 0.3693, 0.333], ["O", 0.5244, 0.6918, 0.8153], ["Ga", 0.7618, 0.0265, 0.4478], ["O", 0.7408, 0.2758, 0.5934], ["O", 0.0556, 0.6883, 0.3249], ["La", 0.8087, 0.9835, 0.299], ["O", 0.4751, 0.9388, 0.3503], ["O", 0.1499, 0.2847, 0.7462], ["O", 0.6126, 0.2888, 0.2829], ["O", 0.331, 0.737, 0.6435], ["O", 0.8287, 0.0867, 0.7384], ["Ga", 0.2544, 0.5734, 0.4595], ["La", 0.6456, 0.4162, 0.5447], ["O", 0.238, 0.0797, 0.8946], ["O", 0.863, 0.4643, 0.5129], ["O", 0.5949, 0.7255, 0.5853], ["La", 0.8865, 0.3731, 0.4366], ["La", 0.7347, 0.8635, 0.7755], ["O", 0.8739, 0.8977, 0.5163], ["Ga", 0.2984, 0.882, 0.643], ["La", 0.9415, 0.7863, 0.6674], ["O", 0.597, 0.9751, 0.8097], ["O", 0.0207, 0.7767, 0.4526], ["H", 0.2575, 0.0488, 0.1984], ["H", 0.0624, 0.451, 0.2471], ["H", 0.8664, 0.4436, 0.1967], ["H", 0.8564, 0.8831, 0.1973], ["H", 0.8666, 0.336, 0.89], ["H", 0.9807, 0.5872, 0.8712], ["H", 0.2656, 0.162, 0.8737], ["H", 0.1784, 0.5402, 0.853]]}, "structure_after_r2scan": {"lattice_angstrom": [[11.424, 0.0, 0.0], [-5.712, 9.894, 0.0], [0.0, 0.0, 25.894]], "sites_fractional": [["W", 0.0895, 0.5989, 0.056], ["Se", 0.7562, 0.2648, 0.9909], ["Se", 0.7554, 0.2646, 0.1205], ["W", 0.2568, 0.9305, 0.056], ["Se", 0.9225, 0.5979, 0.9912], ["Se", 0.9218, 0.5981, 0.12], ["W", 0.0888, 0.1002, 0.0563], ["Se", 0.7555, 0.7651, 0.9905], ["Se", 0.7523, 0.7629, 0.1188], ["W", 0.2557, 0.4323, 0.0558], ["Se", 0.9231, 0.0993, 0.991], ["Se", 0.9214, 0.0985, 0.1208], ["W", 0.4223, 0.7652, 0.0553], ["Se", 0.089, 0.4322, 0.9913], ["Se", 0.0888, 0.4317, 0.1206], ["W", 0.4218, 0.2647, 0.0553], ["Se", 0.0881, 0.9312, 0.994], ["Se", 0.0879, 0.9303, 0.12], ["W", 0.5871, 0.5969, 0.0547], ["Se", 0.255, 0.2656, 0.9913], ["Se", 0.2564, 0.2661, 0.1205], ["W", 0.7559, 0.9325, 0.0553], ["Se", 0.4208, 0.5981, 0.9904], ["Se", 0.4227, 0.5988, 0.12], ["W", 0.5906, 0.0981, 0.0557], ["Se", 0.2552, 0.7643, 0.9908], ["Se", 0.2566, 0.7647, 0.1207], ["W", 0.7551, 0.4307, 0.0556], ["Se", 0.4236, 0.0975, 0.9917], ["Se", 0.4239, 0.0987, 0.12], ["W", 0.92, 0.7629, 0.056], ["Se", 0.5884, 0.4303, 0.9905], ["Se", 0.5882, 0.4313, 0.1198], ["W", 0.9221, 0.2651, 0.0559], ["Se", 0.5891, 0.9314, 0.9906], ["Se", 0.5895, 0.9313, 0.1203], ["Ga", 0.1912, 0.5797, 0.6439], ["O", 0.3933, 0.7442, 0.4135], ["Ga", 0.5915, 0.1322, 0.5966], ["O", 0.3964, 0.0415, 0.437], ["La", 0.7892, 0.4729, 0.8018], ["La", 0.2288, 0.814, 0.3904], ["La", 0.0068, 0.3364, 0.7627], ["Ga", 0.6927, 0.7817, 0.5189], ["O", 0.777, 0.1371, 0.2572], ["O", 0.1188, 0.5367, 0.7084], ["O", 0.92, 0.6176, 0.7319], ["O", 0.1056, 0.5167, 0.3846], ["Ga", 0.9221, 0.1068, 0.6752], ["O", 0.691, 0.1452, 0.4344], ["O", 0.3028, 0.4578, 0.4255], ["O", 0.9954, 0.2856, 0.6559], ["O", 0.5705, 0.6201, 0.3951], ["O", 0.3035, 0.1428, 0.6247], ["O", 0.284, 0.8982, 0.5731], ["Ga", 0.0995, 0.0517, 0.3644], ["O", 0.051, 0.5581, 0.6031], ["O", 0.4568, 0.3542, 0.4758], ["Ga", 0.4446, 0.202, 0.6732], ["O", 0.0612, 0.1644, 0.3239], ["O", 0.9188, 0.1886, 0.4761], ["O", 0.3966, 0.3191, 0.7086], ["O", 0.9675, 0.9529, 0.8097], ["O", 0.3791, 0.8495, 0.8736], ["O", 0.2736, 0.2154, 0.389], ["La", 0.6061, 0.5433, 0.6757], ["O", 0.4124, 0.428, 0.3027], ["O", 0.0417, 0.8908, 0.581], ["O", 0.2128, 0.0757, 0.5028], ["La", 0.0436, 0.8816, 0.8715], ["O", 0.3905, 0.8086, 0.7605], ["O", 0.9924, 0.656, 0.8495], ["O", 0.7139, 0.5757, 0.3185], ["La", 0.8602, 0.4446, 0.6631], ["Ga", 0.6492, 0.8936, 0.621], ["La", 0.624, 0.0995, 0.7418], ["O", 0.884, 0.4349, 0.2237], ["La", 0.4128, 0.054, 0.8569], ["La", 0.0451, 0.6913, 0.5361], ["O", 0.6148, 0.336, 0.6539], ["La", 0.2305, 0.3019, 0.6486], ["O", 0.4241, 0.5824, 0.7034], ["O", 0.2483, 0.059, 0.2332], ["La", 0.1534, 0.7193, 0.7669], ["O", 0.2022, 0.9268, 0.8128], ["O", 0.7969, 0.326, 0.7408], ["La", 0.3916, 0.2074, 0.2996], ["Ga", 0.4031, 0.2105, 0.4313], ["O", 0.5976, 0.2489, 0.8202], ["La", 0.0553, 0.8553, 0.2696], ["La", 0.8126, 0.7095, 0.4006], ["O", 0.2575, 0.4966, 0.6016], ["La", 0.2129, 0.3883, 0.341], ["La", 0.1807, 0.0903, 0.7573], ["O", 0.474, 0.4502, 0.5953], ["O", 0.2296, 0.7258, 0.4824], ["O", 0.5795, 0.7572, 0.3094], ["Ga", 0.4287, 0.5723, 0.5723], ["O", 0.6673, 0.623, 0.4919], ["Ga", 0.4871, 0.2918, 0.7784], ["O", 0.5832, 0.9731, 0.5784], ["O", 0.0498, 0.0539, 0.6797], ["Ga", 0.7015, 0.4152, 0.3433], ["Ga", 0.5432, 0.8217, 0.3704], ["O", 0.1107, 0.4429, 0.4907], ["O", 0.3415, 0.2587, 0.8198], ["La", 0.1593, 0.255, 0.4745], ["Ga", 0.5495, 0.0958, 0.3914], ["O", 0.4825, 0.0568, 0.6558], ["O", 0.116, 0.4745, 0.2763], ["Ga", 0.0428, 0.9413, 0.479], ["O", 0.9238, 0.3838, 0.8472], ["O", 0.184, 0.8656, 0.6929], ["O", 0.7305, 0.936, 0.3874], ["O", 0.8851, 0.8895, 0.2314], ["Ga", 0.4741, 0.8163, 0.8264], ["O", 0.804, 0.5942, 0.6165], ["La", 0.4492, 0.9106, 0.5029], ["Ga", 0.4867, 0.5269, 0.4545], ["O", 0.1973, 0.5348, 0.8133], ["Ga", 0.7718, 0.2873, 0.2653], ["Ga", 0.024, 0.5241, 0.3231], ["O", 0.0876, 0.1901, 0.5662], ["O", 0.9447, 0.8837, 0.3374], ["O", 0.8363, 0.9965, 0.6171], ["O", 0.7635, 0.7628, 0.7046], ["O", 0.61, 0.8941, 0.6896], ["O", 0.417, 0.6082, 0.5042], ["O", 0.6447, 0.8938, 0.4869], ["O", 0.5979, 0.479, 0.7715], ["Ga", 0.9761, 0.0073, 0.5747], ["O", 0.491, 0.1584, 0.5458], ["Ga", 0.5599, 0.5895, 0.3225], ["O", 0.7872, 0.4981, 0.4056], ["La", 0.9734, 0.3256, 0.5621], ["O", 0.2154, 0.9893, 0.337], ["O", 0.0228, 0.0411, 0.4284], ["La", 0.374, 0.4779, 0.7863], ["Ga", 0.442, 0.7488, 0.7043], ["Ga", 0.3014, 0.07, 0.5614], ["O", 0.4215, 0.1252, 0.7433], ["O", 0.5412, 0.2548, 0.3776], ["O", 0.8495, 0.3776, 0.3305], ["O", 0.5383, 0.7007, 0.8172], ["Ga", 0.7744, 0.0387, 0.4479], ["O", 0.7606, 0.2732, 0.5911], ["O", 0.071, 0.6995, 0.3204], ["La", 0.8173, 0.9921, 0.2986], ["O", 0.4893, 0.9515, 0.3495], ["O", 0.1699, 0.2915, 0.7463], ["O", 0.6194, 0.2987, 0.2811], ["O", 0.3416, 0.7528, 0.6479], ["O", 0.8423, 0.0968, 0.7371], ["Ga", 0.265, 0.5868, 0.4583], ["La", 0.6494, 0.4213, 0.5481], ["O", 0.238, 0.0816, 0.902], ["O", 0.8683, 0.4746, 0.5128], ["O", 0.6031, 0.7347, 0.5856], ["La", 0.8964, 0.3838, 0.4368], ["La", 0.7499, 0.8737, 0.7742], ["O", 0.8811, 0.9096, 0.5145], ["Ga", 0.3129, 0.9003, 0.6441], ["La", 0.9576, 0.8005, 0.6655], ["O", 0.6258, 0.9852, 0.8126], ["O", 0.0301, 0.7904, 0.4506], ["H", 0.2436, 0.0876, 0.1987], ["H", 0.0715, 0.4579, 0.2431], ["H", 0.8336, 0.4779, 0.2127], ["H", 0.8266, 0.8493, 0.202], ["H", 0.8653, 0.3069, 0.8683], ["H", 0.0015, 0.5873, 0.8683], ["H", 0.2633, 0.1626, 0.8811], ["H", 0.16, 0.5184, 0.8477]]}, "definitions": "The barrier for holes is the channel's valence edge less the insulator's, and that for electrons is the insulator's conduction edge less the channel's. By our own rule, the glass's valence edge passes over one filled level for every 20 anions, which in oxides usually puts it 0.2 to 0.7 eV under the highest, and with nitrogen can put it further. Its conduction edge passes over up to as many empty levels that are spread over fewer than ten atoms.", "run_times": ["r²SCAN and HSE06 on the channel in our DFT code, 2 runs (3 to 12 atoms): 24 to 45 s each on 16 vCPUs (AMD EPYC, Intel Xeon).", "melt, quench and vibrations of the glass with PET-MAD, 6 runs (105 atoms): 1,977 to 2,139 s each on 4 vCPUs (AMD EPYC).", "r²SCAN relaxation of the glass in our DFT code, 6 runs (105 atoms): 121 to 1,697 s each on 16 vCPUs (AMD EPYC).", "levels of the glass in our DFT code, once with HSE06 and twice with dielectric-dependent PBE0, 6 runs (105 atoms): 342 to 593 s each on 16 vCPUs (AMD EPYC, Intel Xeon).", "melt and quench of the film with PET-MAD, 16 runs (137 atoms): 2,317 to 4,117 s each on 4 vCPUs (AMD EPYC).", "relaxation of the sheet on the film with PET-MAD and D3, 16 runs (173 atoms): 213 to 679 s each on 4 vCPUs (AMD EPYC, Intel Xeon).", "r²SCAN+rVV10 relaxation of the stack in our DFT code, 16 runs (173 atoms): 102 to 231 s each on 16 vCPUs (AMD EPYC, Intel Xeon)."]}